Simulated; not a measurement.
{"formula": "SrRh2As2", "space_group": "P4/nmm", "property": "relaxed structure and formation energy", "method": {"name": "r²SCAN", "program": "dft", "known_error": "On compounds other than oxides and halides in our tests, it missed measured formation enthalpies by 0.06 eV per atom and volumes by 1.6% on average. Its competing phases and elements may have used any of our builds. Put on one zero, their energies agreed within 0.13 meV per atom in nine of ten, but about one magnetic run in fifty ended in another state."}, "notes": ["A learned potential took the relaxation's first steps, and DFT finished it. No distortion of lower symmetry was looked for, except any that an order of spins or orbitals brings, so the crystal may be unstable against one.", "The hull is built from a list of measured and predicted phases of these elements, in the same method. Most of those were relaxed by a learned potential and then loosely by DFT, which in a few left the potential's cell as it was.", "In our tests the cohesive energies of 22 transition metals missed by 0.4 eV per atom on average, and a compound carries its elements' errors in proportion.", "The states at the Fermi level are averaged over about 0.1 eV.", "A label such as Rh1 counts that element's sites, in the structure's order.", "The formation energy is relative to fcc Sr (ferromagnetic in r²SCAN, unlike the real metal; the moments lower that metal by about 8 meV per Sr atom), fcc Rh and black As (not its usual form)."], "caution": "Some of these results are doubtful; see the notes after them.", "values": {"formation_energy_eV_per_atom": -0.849, "energy_above_hull_meV_per_atom": 48, "cohesive_energy_eV_per_atom": 4.53, "band_gap_eV": 0.0, "states_at_fermi_level_per_eV_per_atom": 0.51, "unenhanced_sommerfeld_coefficient_mJ_per_K2_per_mol_of_atoms": 1.2, "density_g_per_cm3": 7.84, "volume_Å3_per_atom": 18.79, "magnetic_order": "ferromagnetic", "kind_of_order_is_decided_in_this_method": false, "net_moment_μB_per_formula_unit": 0.32, "dimensions_of_bonding": 3, "is_polar": false, "nearest_neighbours_Å": {"Rh–As": 2.47, "Sr–As": 3.25}, "neighbours": {"Sr": "8 As (4 at 3.25 and 4 at 3.32 Å) and 8 Rh (4 at 3.32 and 4 at 3.35 Å) [1 more As at 3.83 Å]", "Rh1": "4 As at 2.53 Å and 4 Rh at 3.08 Å [RhAs₄ tetrahedron, angles 105 to 119°]", "Rh2": "5 As (4 at 2.47 and 1 at 2.51 Å) [distorted RhAs₅ square pyramid]", "As1": "4 Rh at 2.47 Å and 4 Sr at 3.25 Å", "As2": "5 Rh (1 at 2.51 and 4 at 2.53 Å) and 4 Sr at 3.32 Å"}, "lowest_mixture_of_other_formulas": [{"formula": "Sr2Rh6As5", "space_group": "I4/mmm", "share_of_atoms": 0.867, "formation_energy_eV_per_atom": -0.808, "structure_is_by_analogy": true}, {"formula": "SrAs", "space_group": "P-62m", "share_of_atoms": 0.133, "formation_energy_eV_per_atom": -1.291, "structure_is_from": "the Materials Project"}], "energy_above_that_mixture_meV_per_atom": 23}, "structure": {"origin_choice": 2, "cell": {"a": 4.351, "c": 9.926}, "sites": [["Sr", "2c", 0.25, 0.25, 0.2566], ["Rh", "2a", 0.75, 0.25, 0], ["Rh", "2c", 0.25, 0.25, 0.6173], ["As", "2b", 0.75, 0.25, 0.5], ["As", "2c", 0.25, 0.25, 0.8703]], "relaxed_in": "r²SCAN", "before_relaxation": {"source": "a calculated one from the Open Quantum Materials Database", "space_group": "P4/nmm", "origin_choice": 2, "cell": {"a": 4.335, "c": 10.143}, "sites": [["Sr", "2c", 0.25, 0.25, 0.2569], ["Rh", "2a", 0.75, 0.25, 0], ["Rh", "2c", 0.25, 0.25, 0.6214], ["As", "2b", 0.75, 0.25, 0.5], ["As", "2c", 0.25, 0.25, 0.868]]}}, "notes_on_the_results": {"notes": ["Through its 8 As, Sr shares faces with 4 Sr and 5 Rh, edges with 4 Sr and 4 Rh, and corners with 4 Sr and 12 Rh. Through its 4 As, Rh1 shares edges with 4 Sr and 4 Rh, and corners with 8 Sr and 8 Rh (Rh–As–Rh 119 to 121°). Through its 5 As, Rh2 shares faces with 5 Sr, edges with 4 Rh, and corners with 4 Sr and 8 Rh (Rh–As–Rh 121 to 124°).", "The crystal lies 48 meV per atom above another structure of this formula, one from our own calculations in space group P2_1/c. That structure has a formation energy of −0.898 eV per atom and 20.2 Å³ per atom, and is listed with 20 atoms in its primitive cell. On its own mesh of k-points, that structure's gap is zero in r²SCAN.", "Another structure of this formula, one from the Materials Project in space group I4/mmm, lies 41 meV per atom below the crystal.", "The magnetic order is undecided, since the lowest states are too close to rank with confidence. DFT often gives a metal weak moments that the real one lacks, so this one's may not be real."]}, "run_times": {"relaxation_and_ground_state": ["The learned potential PET-MAD, first guess at the structure, which DFT may not use (10 atoms): 16 s on 4 vCPUs (AMD EPYC).", "r²SCAN single point, 6 runs (10 atoms): from 15 s (192 k-points, light settings) to 36 s (256 k-points, spin-polarised, light settings) on 4 vCPUs (Intel Xeon), summing to 2.4 min.", "r²SCAN single point, 8 runs (spin-polarised): from 14 s (20 atoms, 98 k-points, light settings) to 55 s (40 atoms, 49 k-points, light settings) on 16 vCPUs (Intel Xeon), summing to 4.5 min.", "r²SCAN relaxation (10 atoms, 196 k-points, spin-polarised, 6 steps): 14 s on 16 vCPUs (Intel Xeon).", "r²SCAN single point (10 atoms, 192 k-points, spin-polarised, light settings): 2.5 min on 4 vCPUs (Intel Xeon).", "r²SCAN single point, 2 runs (20 atoms, spin-polarised, light settings): 67 s (96 k-points) and 67 s (128 k-points) on 16 vCPUs (Intel Xeon).", "r²SCAN single point with band energies (10 atoms, 512 k-points, bands at 126 k-points, spin-polarised): 20 s on 16 vCPUs (Intel Xeon).", "Together these used 2.3 vCPU-hours."]}}